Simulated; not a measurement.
{"formula": "K3Ba2RuO6", "space_group": "C2/m", "property": "magnetic ground state among collinear orders", "method": {"name": "r²SCAN", "program": "dft", "known_error": "On insulators without a U in our tests, it told rightly whether a magnet has a net moment or is an antiferromagnet in 124 of 135, missed measured ordered moments by 0.4 μB on average, and gave an order to 9 of 22 that really have none. Its competing phases and elements may have used any of our builds. Put on one zero, their energies agreed within 0.13 meV per atom in nine of ten, but about one magnetic run in fifty ended in another state."}, "notes": ["The moments are spins alone, and a site's is that within a sphere whose radius is about 0.4 of its atom's shortest bond. That holds only a third to three quarters of a 4d or 5d ion's spin.", "A label such as O1 counts that element's sites, in the structure's order."], "caution": "Some of these results are doubtful; see the notes after them.", "values": {"magnetic_order": "antiferromagnetic", "kind_of_order_is_decided_in_this_method": true, "net_moment_μB_per_formula_unit": 0.0, "site_moments_μB": {"Ru": [1.65, -1.65], "O1": [0.12, -0.12], "O2": [0.12, -0.12]}, "list_of_orders": [{"order": "the ground state's order (spins opposed in none of the Ru–Ru pairs at 6.32 Å, all at 6.36 Å and all at 6.43 Å)", "energy_meV_per_magnetic_atom": -5.6}, {"order": "spins opposed in all of the Ru–Ru pairs at 6.32 Å, half at 6.36 Å and all at 6.43 Å", "energy_meV_per_magnetic_atom": -4.0}, {"order": "spins opposed in all of the Ru–Ru pairs at 6.32 Å, half at 6.36 Å and none at 6.43 Å", "energy_meV_per_magnetic_atom": -3.6}, {"order": "spins opposed in none of the Ru–Ru pairs at 6.32 Å, none at 6.36 Å and all at 6.43 Å", "energy_meV_per_magnetic_atom": -3.0}, {"order": "parallel spins", "energy_meV_per_magnetic_atom": 0}]}, "structure": {"cell": {"a": 6.32, "b": 11.029, "c": 6.427, "beta": 109.2}, "sites": [["K", "2a", 0, 0, 0], ["K", "4g", 0, 0.3467, 0], ["Ba", "4h", 0, 0.1679, 0.5], ["Ru", "2d", 0, 0.5, 0.5], ["O", "4i", 0.2989, 0, 0.686], ["O", "8j", 0.1933, 0.3705, 0.6925]], "relaxed_in": "r²SCAN", "starting_structure": "a calculated one from the Alexandria database"}, "ground_state": {"method": "r²SCAN", "program": "dft", "energy_above_hull_meV_per_atom": 36}, "notes_on_the_results": {"notes": ["By their coarse meshes of k-points, the list's energies can be several meV off.", "Spins are parallel out to 6.32 Å, and opposed in all of the Ru–Ru pairs at 6.36 Å and in all at 6.43 Å. With its spins parallel, the net moment is 3.00 μB per formula unit, which counts the spin outside the spheres too.", "This is the lowest state found from seven collinear starts. The list's distances and energies, per Ru, are from rougher runs with fewer k-points, on the structure relaxed from parallel spins. With the full k-points, and relaxed only where that promised a gain, this state lies 5.6 meV per Ru below parallel spins. Relaxing this order promised next to no gain, so its structure is the one to which the parallel start relaxed. The list leaves out further states, from −2.2 up.", "Without a U, the gap in r²SCAN of a compound with moments on an open d shell can be several times too narrow.", "The ground state leaves out spin–orbit coupling, which is strong on Ru, and can change or remove the moments, and with them the order and any gap."]}}